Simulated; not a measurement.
{"formula": "Ga3AlP4", "space_group": "P-43m", "property": "a dopant's or impurity's charge states, levels and formation energy", "of": {"defect": "Sb on Ga's site"}, "series": ["Guests on Ga's site in Ga3AlP4 (P-43m)", "Sb on Ga's site in different crystals"], "results": {"r²SCAN": {"method": {"name": "r²SCAN supercell at one k-point, searched from several starting structures in PBEsol, corrected for its size, and set against HSE06's band edges, with the energies of the states that are stable or nearly so from a larger supercell of 96 atoms", "program": "VASP 6.6.1 for the supercells and the alignment of the band edges, and our DFT code for the host's permittivities, gap in HSE06 and competing phases, with our own scripts for the search, the relaxations and the size correction", "known_error": "As it's run here, against 16 measured levels of s and p elements on a site (12 in Si or Ge), this method was 0.09 eV off on average, or 7% of the gap (34% at worst), where guessing mid-gap is 31% off. That passed our mark. It gave no value for 2 more. The tests of the method as it's run here weren't blind: the calculation, and our rules for which values count, were refined after results on those cases had been seen, though nothing was fitted to them. Formation energies were checked only for 8 interstitial 3d metals in Si, and were 0.43 eV (16%) from measured ones on average, and mostly too low.", "formation_energies": "They are VASP's, all raised by 0.01 eV, which is our DFT code's difference from it on single points at a charge of +1, each with its own elements. That is because VASP's PAW files here are lighter."}, "values": {"host_band_gap_in_HSE06_eV": 2.29, "stable_charges": [2, 1, 0], "further_charges_may_be_stable": true, "transition_levels": [{"charges": "+2/+1", "above_valence_band_eV": 1.0, "below_conduction_band_eV": 1.28}, {"charges": "+1/0", "above_valence_band_eV": 1.45, "below_conduction_band_eV": 0.84}], "formation_energy_with_fermi_level_at_valence_band_top_eV": {"+2": -0.21, "+1": 0.79, "0": 2.24}, "formation_energy_with_fermi_level_in_mid_gap_eV": 1.93, "growth_for_these_energies": {"favours_the_defect": "most", "chemical_potentials_from_elements_at_0_K_eV": {"Sb": 0.0, "Ga": -1.05}, "in_equilibrium_with": ["elemental P", "elemental Sb", "solid GaP from the Materials Project"]}, "unpaired_electrons": {"+2": 0, "+1": 1, "0": 0}, "capture_of_a_carrier": {"charge_before": 2, "captures": "electron", "zero_phonon_line_eV": 1.28, "relaxation_energy_eV": 0.24, "mean_phonon_energy_meV": 39, "huang_rhys_factor": 6.1, "classical_barrier_to_nonradiative_capture_eV": 1.16, "emission_peak_if_radiative_eV": 1.05, "emission_width_at_300_K_eV": 0.28}}, "bader_charges": {"method": "Bader's partition of r²SCAN's density in our DFT code, on VASP's structures and spins, in units of e. They are usually much smaller than formal charges.", "by_the_cell's_charge": {"+2": {"guest": 0.88, "atom_that_it_replaces": 0.92, "nearest_neighbours": [{"element": "P", "count": 4, "mean_charge": -1.03, "in_the_perfect_crystal": -1.24}]}, "+1": {"guest": 0.81, "atom_that_it_replaces": 0.92, "nearest_neighbours": [{"element": "P", "count": 4, "mean_charge": -1.12, "in_the_perfect_crystal": -1.24}]}, "0": {"guest": 0.75, "atom_that_it_replaces": 0.92, "nearest_neighbours": [{"element": "P", "count": 4, "mean_charge": -1.21, "in_the_perfect_crystal": -1.24}]}}}, "second_code": {"method": "Our DFT code repeated the stable states in r²SCAN as single points on VASP's structures and spins, with its own PAW files and its own energies of the elements. It then searched each for a lower electronic state, with the spin free and the atoms held. The structures, the band edges, any change in a larger supercell and any hydrogen-like estimate are taken from the first calculation, so those aren't checked.", "levels_above_valence_band": {"(+2/+1)": {"VASP_eV": 1.0, "dft_eV": 1.02, "difference_as_percent_of_the_gap": 0.7}, "(+1/0)": {"VASP_eV": 1.45, "dft_eV": 1.45, "difference_as_percent_of_the_gap": 0.2}}, "formation_energy_from_the_elements_in_mid_gap": {"VASP_eV": 2.98, "dft_eV": 2.98, "difference_as_percent": 0.2}, "search_by_charge": {"+2": "It found no state more than 0.05 eV lower.", "+1": "It found no state more than 0.05 eV lower.", "0": "It found no state more than 0.05 eV lower."}}, "g0w0": {"method": "Our DFT code ran G₀W₀ from r²SCAN, without spin–orbit coupling, on the host's own cell, with a k-mesh of 3×3×3, and on the defect's closed shells, with the supercell's 48 sites and one k-point. A closed shell's quasiparticle gives the level with the atoms held, and our own code corrects that for the cell's size, taking its charge as a point. VASP's energy of the relaxation that follows is added where an electron leaves, and subtracted where one arrives. A level that takes several electrons at once is the mean of its steps. These levels weren't converged in the cell's size or checked against measurements, and a d or f level can depend strongly on the functional from which G₀W₀ starts.", "host's_gap_eV": 2.5, "levels": {"(+2/+1)": {"r²SCAN's_level_as_percent_of_HSE06's_gap": 44, "G₀W₀'s_level_above_its_valence_band_eV": 1.15, "as_percent_of_its_gap": 46, "steps": [{"from_charge": 2, "to_charge": 1, "G₀W₀'s_level_with_the_atoms_held_eV": 1.4, "r²SCAN's_relaxation_energy_eV": 0.24, "change_in_a_larger_supercell_eV": -0.02}]}, "(+1/0)": {"r²SCAN's_level_as_percent_of_HSE06's_gap": 63, "G₀W₀'s_level_above_its_valence_band_eV": 1.57, "as_percent_of_its_gap": 63, "steps": [{"from_charge": 0, "to_charge": 1, "G₀W₀'s_level_with_the_atoms_held_eV": 1.37, "r²SCAN's_relaxation_energy_eV": 0.2, "change_in_a_larger_supercell_eV": -0.01}]}}}}, "HSE06": {"method": {"name": "HSE06 supercell at one k-point, with the atoms relaxed from where r²SCAN left them after a search in PBEsol, and corrected for its size, with r²SCAN's changes of energy in a larger supercell of 96 atoms", "program": "Our DFT code, after the semilocal runs in VASP 6.6.1, with our own scripts for the search, the relaxations and the size correction", "known_error": "As it's run here, against 18 measured levels of s and p elements on a site (13 in Si or Ge), this method was 0.08 eV off on average, or 9% of the gap (36% at worst), and mostly too high, where guessing mid-gap is 32% off. That passed our mark. The tests of the method as it's run here weren't blind: the calculation, and our rules for which values count, were refined after results on those cases had been seen, though nothing was fitted to them."}, "values": {"host_band_gap_eV": 2.29, "stable_charges": [2, 1, 0], "further_charges_may_be_stable": true, "transition_levels": [{"charges": "+2/+1", "above_valence_band_eV": 1.13, "below_conduction_band_eV": 1.16}, {"charges": "+1/0", "above_valence_band_eV": 1.49, "below_conduction_band_eV": 0.8}], "capture_of_a_carrier": {"charge_before": 2, "captures": "electron", "zero_phonon_line_eV": 1.16, "relaxation_energy_eV": 0.24, "mean_phonon_energy_meV": 40, "huang_rhys_factor": 6.1, "classical_barrier_to_nonradiative_capture_eV": 0.87, "emission_peak_if_radiative_eV": 0.92, "emission_width_at_300_K_eV": 0.29}}}, "DD-RSH-CAM": {"method": {"name": "DD-RSH-CAM supercell at one k-point, with the atoms relaxed from where r²SCAN left them after a search in PBEsol, and corrected for its size, with r²SCAN's changes of energy in a larger supercell of 96 atoms", "program": "Our DFT code, after the semilocal runs in VASP 6.6.1, with our own scripts for the search, the relaxations and the size correction", "known_error": "As it's run here, against 16 measured levels of s and p elements on a site (13 in Si or Ge), this method was 0.10 eV off on average, or 10% of the gap (42% at worst), and mostly too high, where guessing mid-gap is 31% off. That passed our mark. It gave no value for 2 more. The tests of the method as it's run here weren't blind: the calculation, and our rules for which values count, were refined after results on those cases had been seen, though nothing was fitted to them."}, "values": {"host_band_gap_eV": 2.37, "stable_charges": [2, 1, 0], "further_charges_may_be_stable": true, "transition_levels": [{"charges": "+2/+1", "above_valence_band_eV": 1.23, "below_conduction_band_eV": 1.15}, {"charges": "+1/0", "above_valence_band_eV": 1.57, "below_conduction_band_eV": 0.8}], "capture_of_a_carrier": {"charge_before": 1, "captures": "hole", "zero_phonon_line_eV": 1.23, "relaxation_energy_eV": 0.22, "mean_phonon_energy_meV": 39, "huang_rhys_factor": 5.7, "classical_barrier_to_nonradiative_capture_eV": 1.14, "emission_peak_if_radiative_eV": 1.0, "emission_width_at_300_K_eV": 0.27}}}}, "agreement": "The functionals r²SCAN, HSE06 and DD-RSH-CAM agree that this defect can turn positive (a donor level), and that it is stable at a charge of +2, +1 and 0. A level counts here however deep it is, and needn't dope the crystal. Further charges may be stable in each. Of the levels that can be compared, (+2/+1) differs most: r²SCAN, HSE06 and DD-RSH-CAM put it 44%, 49% and 52% of the way up their gaps, and differ by 8% of the gap. These results aren't independent: the hybrids start from r²SCAN's structures and spins, or from each other's, and try no other charge, and r²SCAN takes HSE06's band edges.", "formation_energy_from_the_elements_in_mid_gap": {"about": "The guest comes from its element at 0 K, and any atom that it replaces returns to its own, so no compound limits their chemical potentials. The Fermi level is in the middle of HSE06's gap, and each method has its own lowest charge there. The elements have r²SCAN's structures and magnetic orders in each method, but for weak moments and moves worth under 0.05 eV, and any change that r²SCAN found in a larger supercell is added in each. Unless it's noted otherwise, the r²SCAN and rev-vdW-DF2 values are VASP's, shifted by our DFT code's difference from it on single points in r²SCAN. The HSE06 value comes from the same code and supercells as its levels, with no dispersion forces. The rev-vdW-DF2 value comes from single points in VASP on r²SCAN's structures and spins, at each charge within 0.5 eV of the lowest in r²SCAN. HSE06's and rev-vdW-DF2's formation energies haven't been checked against measurements.", "r²SCAN": {"program": "VASP, shifted towards our DFT code", "charge": 1, "energy_eV": 2.98}, "HSE06": {"program": "our DFT code", "charge": 1, "energy_eV": 3.05, "by_charge_with_fermi_level_at_valence_band_top_eV": {"+2": 0.78, "+1": 1.91, "0": 3.39}}, "rev-vdW-DF2": {"program": "VASP, shifted towards our DFT code", "charge": 1, "energy_eV": 2.83}, "agreement": {"on_the_sign": "they agree", "spread_eV": 0.22, "spread_as_percent_of_the_mean_size": 7}}, "explaining_quantities": {"about": "These are for the first supercell, and the charges that came out stable, except those whose energy is only an estimate. Each functional relaxes from the last one's structure, and stops once it's predicted to gain under 8 meV more (16 in r²SCAN, after its first step), so distances may be a few hundredths of an Å off its own minimum, or still the last one's. One k-point can split bonds that should be equal, by as much as 6% for a soft centre in a narrow gap, and so a splitting of that size doesn't show a real distortion. A guest's move off its site may be false too. Orbitals are Kohn–Sham ones at the supercell's one k-point, which misses the band edges, and count from that functional's own valence-band top with no correction for the cell's charge, so they aren't transition levels. The nearest atoms needn't all be bonded.", "host_band_edges_on_r²SCAN's_structure_with_the_mean_potentials_aligned": {"r²SCAN": {"valence_band_top_eV": 0.0, "conduction_band_bottom_eV": 1.89}, "HSE06": {"valence_band_top_eV": -0.26, "conduction_band_bottom_eV": 2.03}}, "host_static_permittivity_in_r²SCAN_principal_values": [10.9, 10.9, 10.9], "r²SCAN": {"moments_and_shares": "within VASP's atomic spheres", "nearest_atoms_of_the_replaced_atom_Å": {"P": [2.36, 2.36, 2.36, 2.36]}, "by_charge": {"+2": {"no_atom_moved_in_this_functional": true, "nearest_atoms_Å": {"P": [2.5, 2.5, 2.5, 2.5]}, "guest_off_its_site_Å": 0.0, "largest_move_of_a_host_atom_Å": 0.14, "the_cell's_moment_μB": 0, "highest_filled_orbital": {"eV": -0.77, "percent_on_the_guest": 0}, "lowest_empty_orbital": {"eV": 1.32, "percent_on_the_guest": 25}}, "+1": {"no_atom_moved_in_this_functional": true, "nearest_atoms_Å": {"P": [2.57, 2.57, 2.57, 2.58]}, "guest_off_its_site_Å": 0.02, "largest_move_of_a_host_atom_Å": 0.23, "the_cell's_moment_μB": 1, "moment_on_the_guest_μB": 0.09, "highest_filled_orbital": {"eV": 1.06, "percent_on_the_guest": 24}, "lowest_empty_orbital": {"eV": 1.48, "percent_on_the_guest": 23}}, "0": {"nearest_atoms_Å": {"P": [2.61, 2.62, 2.66, 2.72]}, "guest_off_its_site_Å": 0.17, "largest_move_of_a_host_atom_Å": 0.46, "the_cell's_moment_μB": 0, "highest_filled_orbital": {"eV": 1.17, "percent_on_the_guest": 21}, "lowest_empty_orbital": {"eV": 1.92, "percent_on_the_guest": 13}}}}, "HSE06": {"moments_and_shares": "Hirshfeld's and Voronoi's, in our DFT code", "nearest_atoms_of_the_replaced_atom_Å": {"P": [2.36, 2.36, 2.36, 2.36]}, "by_charge": {"+2": {"nearest_atoms_Å": {"P": [2.48, 2.48, 2.48, 2.48]}, "guest_off_its_site_Å": 0.01, "largest_move_of_a_host_atom_Å": 0.12, "the_cell's_moment_μB": 0, "highest_filled_orbital": {"eV": -0.81, "percent_on_the_guest": 0}, "lowest_empty_orbital": {"eV": 1.86, "percent_on_the_guest": 13}}, "+1": {"no_atom_moved_in_this_functional": true, "nearest_atoms_Å": {"P": [2.57, 2.57, 2.57, 2.58]}, "guest_off_its_site_Å": 0.02, "largest_move_of_a_host_atom_Å": 0.23, "the_cell's_moment_μB": 1, "moment_on_the_guest_μB": 0.11, "highest_filled_orbital": {"eV": 1.23, "percent_on_the_guest": 14}, "lowest_empty_orbital": {"eV": 1.92, "percent_on_the_guest": 12}}, "0": {"nearest_atoms_Å": {"P": [2.58, 2.6, 2.64, 2.69]}, "guest_off_its_site_Å": 0.18, "largest_move_of_a_host_atom_Å": 0.45, "the_cell's_moment_μB": 0, "highest_filled_orbital": {"eV": 1.32, "percent_on_the_guest": 13}, "lowest_empty_orbital": {"eV": 2.33, "percent_on_the_guest": 9}}}}, "DD-RSH-CAM": {"moments_and_shares": "Hirshfeld's and Voronoi's, in our DFT code", "nearest_atoms_of_the_replaced_atom_Å": {"P": [2.37, 2.37, 2.37, 2.37]}, "by_charge": {"+2": {"nearest_atoms_Å": {"P": [2.47, 2.47, 2.47, 2.48]}, "guest_off_its_site_Å": 0.0, "largest_move_of_a_host_atom_Å": 0.11, "the_cell's_moment_μB": 0, "highest_filled_orbital": {"eV": -0.79, "percent_on_the_guest": 0}, "lowest_empty_orbital": {"eV": 2.03, "percent_on_the_guest": 13}}, "+1": {"nearest_atoms_Å": {"P": [2.55, 2.55, 2.56, 2.57]}, "guest_off_its_site_Å": 0.02, "largest_move_of_a_host_atom_Å": 0.21, "the_cell's_moment_μB": 1, "moment_on_the_guest_μB": 0.12, "highest_filled_orbital": {"eV": 1.28, "percent_on_the_guest": 14}, "lowest_empty_orbital": {"eV": 2.09, "percent_on_the_guest": 12}}, "0": {"nearest_atoms_Å": {"P": [2.58, 2.59, 2.62, 2.68]}, "guest_off_its_site_Å": 0.19, "largest_move_of_a_host_atom_Å": 0.44, "the_cell's_moment_μB": 0, "highest_filled_orbital": {"eV": 1.35, "percent_on_the_guest": 13}, "lowest_empty_orbital": {"eV": 2.44, "percent_on_the_guest": 9}}}}}, "structure": {"host": {"relaxed_in": "r²SCAN", "relaxed_by": "our DFT code", "cell": {"a": 5.459}, "sites": [["Ga", "3c", 0, 0.5, 0.5], ["Al", "1a", 0, 0, 0], ["P", "4e", 0.25, 0.25, 0.25]], "starting_structure": "an ordered model of a disordered alloy, made by putting other elements into a structure from the Materials Project or the Crystallography Open Database and relaxing it with the learned potential PET-OMat"}, "defect_in_r²SCAN": {"supercell_vectors_Å": [[-5.459, -5.459, 5.459], [-5.459, 5.459, 5.459], [-5.459, 0.0, -10.919]], "the_16_nearest_atoms_from_the_guest_by_charge_Å": {"+2": [["P", 1.45, 1.44, 1.44], ["P", -1.45, 1.44, -1.44], ["P", -1.45, -1.43, 1.44], ["P", 1.45, -1.43, -1.44], ["Al", -0.06, -2.75, -2.76], ["Al", 0.05, -2.75, 2.76], ["Ga", 2.77, -2.76, 0.06], ["Ga", -2.78, -2.76, -0.06], ["Al", -0.03, 2.77, 2.77], ["Al", 0.03, 2.77, -2.77], ["Ga", 2.77, 0.06, -2.77], ["Ga", -2.78, 0.06, 2.77], ["Ga", 2.78, -0.05, 2.77], ["Ga", 2.78, 2.78, -0.04], ["Ga", -2.78, 2.78, 0.04], ["Ga", -2.78, -0.05, -2.77]], "+1": [["P", -1.49, -1.48, 1.48], ["P", -1.5, 1.48, -1.46], ["P", 1.47, -1.5, -1.48], ["P", 1.46, 1.49, 1.5], ["Ga", 2.75, 0.04, -2.75], ["Al", -0.05, -2.77, -2.76], ["Al", 0.0, 2.77, -2.76], ["Ga", 2.76, -2.77, 0.05], ["Al", 0.01, -2.76, 2.78], ["Ga", 2.76, 2.78, -0.01], ["Ga", 2.76, -0.02, 2.79], ["Ga", -2.79, 0.04, 2.77], ["Ga", -2.79, -0.02, -2.76], ["Ga", -2.8, -2.77, -0.03], ["Al", -0.04, 2.78, 2.79], ["Ga", -2.8, 2.78, 0.04]], "0": [["P", -1.57, -1.46, 1.5], ["P", -1.67, 1.47, -1.39], ["P", 1.36, 1.54, 1.68], ["P", 1.45, -1.7, -1.54], ["Ga", 2.63, -0.04, -2.69], ["Ga", 2.61, 2.75, 0.1], ["Al", -0.16, 2.73, -2.67], ["Ga", 2.65, -2.83, 0.09], ["Ga", 2.63, -0.03, 2.87], ["Al", -0.16, -2.84, -2.72], ["Ga", -2.92, -0.04, -2.69], ["Al", -0.13, -2.78, 2.83], ["Al", -0.17, 2.77, 2.89], ["Ga", -2.89, -2.79, 0.06], ["Ga", -2.94, 2.75, 0.1], ["Ga", -2.89, 0.0, 2.81]]}}}, "notes": {"on all the methods": ["Charges from +2 to 0 were calculated, in a supercell of 48 atoms whose images lie 9.5 Å apart. There, at one mean-value k-point, away from Γ, VASP relaxed 23 defect structures with PBEsol, and then, with r²SCAN, the best at each charge that the defect held. A relaxation stops, often at its first step in the second functional, once it is predicted to gain under 4 meV more in the first or 8 meV in the second (16 after its first step), and that gain is counted. One that runs out of steps may have up to 50 meV left. The size correction (after Kumagai and Oba) uses a static permittivity of 10.9. Of the structures in PBEsol, 12 began from random distortions, at charges of +2, +1 and 0. Where PBEsol left other forms near the best there, the lowest few were relaxed in r²SCAN too. That stage found no clearly lower state that is counted. Since the first supercell's size can decide between close structures, one more of them, at a charge of 0, was relaxed in r²SCAN in a larger one too. No clearly lower state came of that.", "No run was made at a negative charge, since the search stops where PBEsol shows no level of the defect's own for more electrons, so such a state isn't ruled out.", "Only the nearest neighbours are listed, so longer bonds may be left out.", "Every value leaves out spin–orbit coupling, which in r²SCAN narrows the host's gap by 0.02 eV (1%).", "The host was relaxed with its symmetry kept. On a coarser k-mesh that both codes took, VASP's gap with the supercell's PAW files differs from our DFT code's in HSE06 by +0.000 eV (+0.0%), and in DD-RSH-CAM by +0.007 eV (+0.3%).", "DD-RSH-CAM's share of exact exchange comes from the electronic permittivity in r²SCAN, and wasn't made self-consistent. Fitted to the screening in the random-phase approximation on r²SCAN's bands, its inverse range is 1.25 Å⁻¹.", "The search can still miss a lower structure. In 91 settled defects of a random sample, twelve further random starting structures at each charge that they held lowered the least energy at some Fermi level by over 0.1 eV in 11, in r²SCAN's first supercell. The median of those falls was 0.4 eV (17% of the gap), and the largest 1.9 eV. Counting unstable charges too, 27 of 424 states fell by over 0.1 eV. This record's values include no such further random structures.", "To scale any error here, 0.1 eV is 4.4% of this crystal's gap in HSE06. The tests and other runs of ours that the methods' notes cite mostly used earlier builds of the programs."], "on r²SCAN": ["Aligned by the mean electrostatic potential, HSE06's valence-band top lies 0.26 eV below r²SCAN's, and its conduction-band bottom 0.14 eV above r²SCAN's, whose gap is 1.89 eV with the supercell's settings. Unless it is said below, a deep level stays put while those edges move, so its depth changes by that edge's shift.", "With r²SCAN, VASP also relaxed the states that are stable or nearly so in a larger supercell, of 96 atoms whose images lie 13.4 Å apart, and corrected them likewise. That changed their energies by −0.02 eV at +2, −0.04 eV at +1 and −0.05 eV at 0. The results include those changes, while the structures and the relaxation that follows a capture are the first cell's. Any other charge takes the change of the nearest one that was repeated. Counting from the valence-band top, the first cell alone gave (+2/+1) at 1.02 eV; (+1/0) at 1.45 eV.", "At a charge of +2, it has 4 P at 2.50 Å, where Ga had 4 P at 2.36 Å. At a charge of +1, with one unpaired electron and 81% of the atoms' spin on four P and one Sb, it has 4 P at 2.57 Å, where Ga had 4 P at 2.36 Å. At a charge of 0, it has 4 P at 2.61 to 2.72 Å, where Ga had 4 P at 2.36 Å.", "These energies put the crystal 3 meV per atom above its competing phases of other formulas, which is within the functional's error, so it is taken as level with them, which narrows the chemical potentials' range or fixes them.", "At a charge of +2 the defect can capture an electron from the conduction-band bottom, which frees 1.28 eV. The atoms then move, by 1.2 amu^½ Å in mass-weighted distance, and give 0.24 eV to phonons, so the emission peaks at 1.05 eV. Of that relaxation, 0.04 eV is the correction for the cell's size, mostly for the ions' polarisation beyond it. The motion and its forces are only those within the cell. By the forces that set off that motion, the phonons' mean energy is 39 meV, and so the Huang–Rhys factor is 6.1. That makes the band 0.23 eV wide at half its height in the cold, and 0.28 eV at 300 K. The two states' parabolas cross 1.2 eV up, which is the classical barrier to capture without light. Any error in HSE06's gap passes into these energies. Stiff modes rule the phonons' mean energy, so the Huang–Rhys factor is a lower bound. In our tests of an earlier version of this method in GaN, emission peaks were 0.15 to 0.9 eV too low, or 4 to 26% of its gap.", "With the Fermi level less than 0.11 eV above the valence-band top its energy is below zero, so it would form until it had pushed the Fermi level back.", "The chemical potentials rest on energies at 0 K in r²SCAN, by our DFT code, of the elements, the host and any competing phases, each relaxed within its symmetry and searched for lower magnetic states in small cells. Those phases were picked from lists of known and predicted crystals by earlier calculations and learned potentials' estimates, so one may have been missed. Unmeasured cells that seem to be only the host with a little of the guest weren't counted."], "on HSE06": ["Our DFT code then relaxed the perfect cell and three of the defect's structures in HSE06, on the same lattice. The perfect cell's atoms hardly moved. The valence-band top and the gap of 2.29 eV are HSE06's by our DFT code for the crystal's own cell, whose atoms were relaxed likewise, but on a k-mesh and with its symmetry kept. That hardly changed the gap.", "At each structure's end our DFT code searched for a lower electronic state, with the net spin free. The atoms were held in that search, so it can miss a state that is lower only once they have moved. For the states that count it found none more than 0.03 eV lower.", "With r²SCAN, VASP also relaxed the states that are stable or nearly so in a larger supercell, of 96 atoms whose images lie 13.4 Å apart, and corrected them likewise. That changed their energies by −0.02 eV at +2, −0.04 eV at +1 and −0.05 eV at 0. HSE06 wasn't run in that cell, and its energies at those charges are given the same changes. Any other charge takes the change of the nearest one that was repeated.", "As the Fermi level rises through the gap, the defect's charge goes from +2 to +1, then 0. (+2/+1) lies 1.13 eV above the valence-band top and 1.16 eV below the conduction-band bottom. (+1/0) lies 1.49 eV above the valence-band top and 0.80 eV below the conduction-band bottom. No negative state was found to be stable in the gap.", "Counting from the valence-band top, the study from r²SCAN's energies, in the same gap, has (+2/+1) at 1.00 eV; (+1/0) at 1.45 eV.", "At a charge of +2, it has 4 P at 2.48 Å, where Ga had 4 P at 2.36 Å. At a charge of +1, with one unpaired electron and 68% of the atoms' spin on four P and one Sb, it has 4 P at 2.57 Å, where Ga had 4 P at 2.36 Å. At a charge of 0, it has 4 P at 2.58 to 2.69 Å, where Ga had 4 P at 2.36 Å.", "The defect's own relaxation in HSE06 gained 0.00 eV at +2, 0.00 eV at +1 and 0.01 eV at 0.", "At a charge of +2 the defect can capture an electron from the conduction-band bottom, which frees 1.16 eV. The atoms then move, by 1.3 amu^½ Å in mass-weighted distance, and give 0.24 eV to phonons, so the emission peaks at 0.92 eV. Of that relaxation, 0.04 eV is the correction for the cell's size, mostly for the ions' polarisation beyond it. The motion and its forces are only those within the cell. By the forces that set off that motion, the phonons' mean energy is 40 meV, and so the Huang–Rhys factor is 6.1. That makes the band 0.23 eV wide at half its height in the cold, and 0.29 eV at 300 K. The two states' parabolas cross 0.87 eV up, which is the classical barrier to capture without light. Any error in HSE06's gap passes into these energies. Stiff modes rule the phonons' mean energy, so the Huang–Rhys factor is a lower bound. This hybrid's light, as it's calculated here, wasn't checked against measurement."], "on DD-RSH-CAM": ["Our DFT code then relaxed the perfect cell and three of the defect's structures in DD-RSH-CAM, on the same lattice. The perfect cell's atoms moved by up to 0.01 Å, which gained 0.01 eV, and the defect's structures were given the same moves beforehand. The valence-band top and the gap of 2.38 eV are DD-RSH-CAM's by our DFT code for the crystal's own cell, whose atoms were relaxed likewise, but on a k-mesh and with its symmetry kept. That widened the gap by 0.01 eV. DD-RSH-CAM's share of exact exchange falls from 100% at short range to 11% at long range, which is the inverse of the crystal's electronic permittivity, and is half way between at 0.4 Å.", "At each structure's end our DFT code searched for a lower electronic state, with the net spin free. The atoms were held in that search, so it can miss a state that is lower only once they have moved. For the states that count it found none more than 0.03 eV lower.", "With r²SCAN, VASP also relaxed the states that are stable or nearly so in a larger supercell, of 96 atoms whose images lie 13.4 Å apart, and corrected them likewise. That changed their energies by −0.02 eV at +2, −0.04 eV at +1 and −0.05 eV at 0. DD-RSH-CAM wasn't run in that cell, and its energies at those charges are given the same changes. Any other charge takes the change of the nearest one that was repeated.", "As the Fermi level rises through the gap, the defect's charge goes from +2 to +1, then 0. (+2/+1) lies 1.23 eV above the valence-band top and 1.15 eV below the conduction-band bottom. (+1/0) lies 1.57 eV above the valence-band top and 0.80 eV below the conduction-band bottom. No negative state was found to be stable in the gap.", "Counting from the valence-band top, the study from r²SCAN's energies, in HSE06's gap of 2.3 eV, has (+2/+1) at 1.00 eV; (+1/0) at 1.45 eV. That puts (+2/+1) 1.28 eV and (+1/0) 0.84 eV below HSE06's conduction-band bottom.", "At a charge of +2, it has 4 P at 2.47 Å, where Ga had 4 P at 2.37 Å. At a charge of +1, with one unpaired electron and 66% of the atoms' spin on four P and one Sb, it has 4 P at 2.56 Å, where Ga had 4 P at 2.37 Å. At a charge of 0, it has 4 P at 2.58 to 2.68 Å, where Ga had 4 P at 2.37 Å.", "The defect's own relaxation in DD-RSH-CAM gained 0.01 eV at +2, 0.00 eV at +1 and 0.02 eV at 0.", "At a charge of +1 the defect can capture a hole from the valence-band top, which frees 1.23 eV. The atoms then move, by 1.3 amu^½ Å in mass-weighted distance, and give 0.22 eV to phonons, so the emission peaks at 1.00 eV. Of that relaxation, 0.05 eV is the correction for the cell's size, mostly for the ions' polarisation beyond it. The motion and its forces are only those within the cell. By the forces that set off that motion, the phonons' mean energy is 39 meV, and so the Huang–Rhys factor is 5.7. That makes the band 0.22 eV wide at half its height in the cold, and 0.27 eV at 300 K. The two states' parabolas cross 1.1 eV up, which is the classical barrier to capture without light. Any error in DD-RSH-CAM's gap passes into these energies. Stiff modes rule the phonons' mean energy, so the Huang–Rhys factor is a lower bound. This hybrid's light, as it's calculated here, wasn't checked against measurement."]}, "run_times": ["HSE06 single point, with a search for lower states, in our DFT code, 2 runs (48 atoms): 96 to 115 s each on 8 vCPUs (AMD EPYC).", "HSE06 relaxation, with a search for lower states, in our DFT code, 4 runs (48 atoms): 35 to 194 s each on 8 vCPUs (AMD EPYC).", "HSE06 band edges of the host in our DFT code (8 atoms): 6 s on 16 vCPUs (AMD EPYC).", "HSE06 relaxation of the host's own cell in our DFT code (8 atoms): 9 s on 8 vCPUs (AMD EPYC).", "HSE06 band edges of the host in our DFT code (8 atoms): 7 s on 8 vCPUs (AMD EPYC).", "DD-RSH-CAM single point, with a search for lower states, in our DFT code, 2 runs (48 atoms): 88 to 140 s each on 8 vCPUs (AMD EPYC, Intel Xeon).", "DD-RSH-CAM relaxation, with a search for lower states, in our DFT code, 4 runs (48 atoms): 55 to 454 s each on 8 vCPUs (AMD EPYC).", "DD-RSH-CAM band edges of the host in our DFT code (8 atoms): 7 s on 16 vCPUs (AMD EPYC).", "DD-RSH-CAM relaxation of the host's own cell in our DFT code (8 atoms): 35 s on 8 vCPUs (Intel Xeon).", "DD-RSH-CAM band edges of the host in our DFT code (8 atoms): 15 s on 8 vCPUs (AMD EPYC).", "HSE06 single point of a reference in our DFT code, 2 runs (2 to 4 atoms): 18 to 23 s each on 8 vCPUs (AMD EPYC).", "r²SCAN single point, with a search for lower states, in our DFT code, 4 runs (48 atoms): 35 to 114 s each on 8 vCPUs (AMD EPYC, Intel Xeon).", "r²SCAN single point of a reference in our DFT code, 2 runs (2 to 4 atoms): 6 s each on 8 vCPUs (AMD EPYC, Intel Xeon).", "G₀W₀ of the host in our DFT code (8 atoms): 8 s on 16 vCPUs (AMD EPYC).", "G₀W₀ of a doped supercell in our DFT code, 2 runs (48 atoms): 80 to 111 s each on 16 vCPUs (Intel Xeon)."]}